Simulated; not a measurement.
{"formula": "TiVO3", "space_group": "P1", "property": "relaxed structure and formation energy", "method": {"name": "r²SCAN+U (U = 1.4 eV on Ti and 1 eV on V)", "program": "dft", "known_error": "On oxides and halides with a U in our tests, it missed measured formation enthalpies by 0.03 eV per atom and volumes by 1% on average. Its competing phases and elements may have used one too. Put on one zero, their energies agreed within 0.13 meV per atom in nine of ten, but about one magnetic run in fifty ended in another state."}, "notes": ["A learned potential took the relaxation's first steps, and DFT finished it. No distortion of lower symmetry was looked for, except any that an order of spins or orbitals brings, so the crystal may be unstable against one.", "The hull is built from a list of measured and predicted phases of these elements, in the same method. Most of those were relaxed by a learned potential and then loosely by DFT, which in a few left the potential's cell as it was.", "The energies of the metals with a U, and of O₂, F₂ and Cl₂, each have a shift that is fitted to measured formation enthalpies.", "A label such as Ti1 counts that element's sites, in the structure's order.", "The formation energy is relative to Ti's fitted energy, V's fitted energy and O₂'s fitted energy.", "In our tests on oxides, the gap in r²SCAN with a U missed measured ones by 0.5 eV on average, and was about as often too wide as too narrow.", "r²SCAN+U can choose the wrong magnetic order, or give one to a crystal that really has none."], "caution": "Some of these results are doubtful; see the notes after them.", "structure": {"cell": {"a": 5.063, "b": 5.511, "c": 7.532, "alpha": 83.23, "beta": 90.14, "gamma": 90.21}, "sites": [["Ti", "1a", 0, 0, 0], ["Ti", "1a", -0.0011, 0.4157, 0.706], ["Ti", "1a", 0.4902, 0.5313, 0.4903], ["Ti", "1a", 0.982, 0.3983, 0.2033], ["V", "1a", 0.4932, 0.907, 0.1939], ["V", "1a", 0.4991, 0.911, 0.6928], ["V", "1a", 0.4959, 0.5231, -0.002], ["V", "1a", 0.9957, 0.0235, 0.5023], ["O", "1a", 0.1357, 0.3682, 0.941], ["O", "1a", 0.1428, 0.0708, 0.2424], ["O", "1a", 0.1863, 0.7009, 0.5995], ["O", "1a", 0.305, 0.2378, 0.5961], ["O", "1a", 0.3255, 0.8765, 0.9416], ["O", "1a", 0.3272, 0.5518, 0.2559], ["O", "1a", 0.65, 0.8569, 0.4433], ["O", "1a", 0.6662, 0.5571, 0.7426], ["O", "1a", 0.7009, 0.2146, 0.0995], ["O", "1a", 0.8179, 0.71, 0.0977], ["O", "1a", 0.8299, 0.3737, 0.4414], ["O", "1a", 0.8573, 0.0681, 0.7612]], "relaxed_in": "r²SCAN+U (U = 1.4 eV on Ti and 1 eV on V)", "before_relaxation": {"source": "a calculated one from the Materials Project", "space_group": "P1", "cell": {"a": 5.151, "b": 5.552, "c": 7.622, "alpha": 83.97, "beta": 89.78, "gamma": 89.89}, "sites": [["Ti", "1a", 0, 0, 0], ["Ti", "1a", 0.0022, 0.4075, 0.7111], ["Ti", "1a", 0.4982, 0.5064, 0.5012], ["Ti", "1a", 0.9949, 0.3913, 0.2041], ["V", "1a", 0.4987, 0.8975, 0.2042], ["V", "1a", 0.4988, 0.9007, 0.7024], ["V", "1a", 0.4996, 0.5053, 0.0097], ["V", "1a", 0.9978, 0.0107, 0.5023], ["O", "1a", 0.1357, 0.3604, 0.9475], ["O", "1a", 0.1553, 0.0558, 0.2489], ["O", "1a", 0.1905, 0.6863, 0.6075], ["O", "1a", 0.3064, 0.2259, 0.6016], ["O", "1a", 0.3315, 0.8635, 0.9581], ["O", "1a", 0.3362, 0.5419, 0.2677], ["O", "1a", 0.6461, 0.8441, 0.4468], ["O", "1a", 0.6694, 0.5424, 0.7513], ["O", "1a", 0.7007, 0.1954, 0.1108], ["O", "1a", 0.8208, 0.7013, 0.1034], ["O", "1a", 0.8341, 0.363, 0.4466], ["O", "1a", 0.8621, 0.052, 0.767]]}}, "values": {"formation_energy_eV_per_atom": -2.876, "energy_above_hull_meV_per_atom": 29, "band_gap_eV": 0.59, "gap_is_direct": false, "least_direct_gap_eV": 0.63, "density_g_per_cm3": 4.67, "volume_Å3_per_atom": 10.43, "magnetic_order": "ferrimagnetic", "kind_of_order_is_decided_in_this_method": true, "net_moment_μB_per_formula_unit": 0.0, "dimensions_of_bonding": 3, "is_polar": true, "nearest_neighbours_Å": {"Ti–O": 1.86, "V–O": 2.03}, "neighbours": {"Ti1, Ti2, Ti3 and Ti4": "6 O at 1.86 to 2.20 Å [TiO₆ octahedron, uneven bonds, angles 75 to 104°]", "V1, V2, V3 and V4": "6 O at 2.03 to 2.15 Å [VO₆ octahedron, angles 78 to 101°]", "O1": "3 Ti (1 at 1.89, 1 at 2.14 and 1 at 2.15 Å) and 1 V at 2.08 Å", "O2, O3, O4, O8, O9 and O12": "2 Ti at 1.89 to 2.12 Å and 2 V at 2.05 to 2.13 Å", "O5 and O7": "1 Ti at 1.86 to 1.96 Å and 3 V at 2.03 to 2.13 Å", "O6 and O10": "2 Ti at 1.91 to 2.00 Å and 2 V at 2.11 to 2.15 Å", "O11": "3 Ti (1 at 1.94, 1 at 1.98 and 1 at 2.20 Å) and 1 V at 2.11 Å"}, "shortest_distances_of_other_pairs_Å": {"V–V": 2.72, "Ti–V": 2.73, "Ti–Ti": 2.82}, "lowest_mixture_of_other_formulas": [{"formula": "Ti2VO5", "space_group": "C2/c", "share_of_atoms": 0.533, "formation_energy_eV_per_atom": -3.042, "structure_is_by_analogy": true}, {"formula": "TiV2O4", "space_group": "Fd-3m", "share_of_atoms": 0.467, "formation_energy_eV_per_atom": -2.685, "structure_is_from": "OQMD"}], "energy_above_that_mixture_meV_per_atom": -1}, "notes_on_the_results": {"notes": ["Through its 6 O, each Ti shares faces with 0 to 1 Ti and 0 to 1 V, edges with 0 to 3 Ti and 0 to 3 V, and corners with 1 to 5 Ti (Ti–O–Ti 122 to 135°) and 4 to 8 V. Through its 6 O, each V shares faces with 0 to 1 Ti and 0 to 1 V, edges with 0 to 3 Ti and 0 to 3 V, and corners with 4 to 8 Ti and 1 to 5 V (V–O–V 118 to 132°).", "The crystal lies 29 meV per atom above another structure of this formula, one from the Materials Project in space group R-3. That structure has a formation energy of −2.905 eV per atom and 10.5 Å³ per atom, and is listed with 10 atoms in its primitive cell. On its own mesh of k-points, that structure's gap is 1.1 eV in r²SCAN+U (a full calculation may find another magnetic order, and a gap that differs by about 1 eV).", "Its opposed V moments are equal, as in an antiferromagnet, and it counts as ferrimagnetic only because no symmetry relates their sites.", "Occupations of the d shells' natural orbitals, out of 1 for each spin, with U = 1.4 eV on Ti and 1 eV on V: Ti1, majority 0.29, 0.27, 0.23, 0.21, 0.16 and minority 0.29, 0.28, 0.18 × 2, 0.16; Ti2, majority 0.29, 0.28, 0.24, 0.17, 0.16 and minority 0.29, 0.27, 0.18, 0.17, 0.15; Ti3, majority 0.29, 0.26, 0.25, 0.22, 0.14 and minority 0.29, 0.27, 0.18, 0.16, 0.15; Ti4, majority 0.29, 0.26, 0.24, 0.20, 0.17 and minority 0.29, 0.26, 0.18, 0.16 × 2. Other sites are left out.", "The electrons with a U may settle in several states, and this is the lowest that a search found in this cell.", "The band gap is indirect, from a point near k = (0.13, 0.37, 0.42) to a point near k = (−0.14, 0.02, 0.2). Both edges of the gap belong to the spin of the positive moments. The least direct gap within one spin lies at a point near k = (0.24, 0.1, −0.07). Here k is in the reciprocal axes of the conventional cell."]}, "run_times": {"relaxation_and_ground_state": ["The learned potential PET-OMat, first guess at the structure, which DFT may not use (20 atoms): 11 s on 4 vCPUs (AMD EPYC).", "r²SCAN+U single point, 80 runs: from 14 s (20 atoms, 48 k-points, spin-polarised) to 1.9 min (20 atoms, 420 k-points, spin-polarised) on 16 vCPUs, summing to 67 min.", "r²SCAN+U single point, 2 runs (20 atoms, 24 k-points, spin-polarised, light settings): 18 to 24 s each on 4 vCPUs (AMD EPYC).", "r²SCAN+U search for the lowest filling of the orbitals, 2 runs (20 atoms, 12 k-points, spin-polarised, light settings): 20 to 82 s each on 4 vCPUs (AMD EPYC).", "r²SCAN+U relaxation, 4 runs (20 atoms, spin-polarised): from 54 s (90 k-points, 7 steps) to 4.9 min (420 k-points, 9 steps) on 16 vCPUs (AMD EPYC), summing to 11 min.", "r²SCAN+U single point, 5 runs (spin-polarised, light settings): from 53 s to 1.9 min (both of those: 20 atoms, 90 k-points) on 16 vCPUs, summing to 7.7 min.", "r²SCAN+U relaxation (40 atoms, 48 k-points, spin-polarised, 9 steps): 11 min on 16 vCPUs (AMD EPYC).", "r²SCAN+U single point with band energies, 3 runs (20 atoms, 192 k-points, spin-polarised): from 43 s (bands at 15 k-points) to 1.9 min (bands at 307 k-points) on 16 vCPUs (AMD EPYC), summing to 3.8 min.", "Together these used 27 vCPU-hours."]}}